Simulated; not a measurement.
{"formula": "CrSnAsO6", "space_group": "P4_2nm", "property": "infrared spectrum", "method": {"name": "r²SCAN+U (U = 1 eV on Cr), from the harmonic vibrations at Γ and the Born charges, with those charges from Berry phases, and with the electronic permittivity in HSE06", "program": "dft", "known_error": "In our tests of r²SCAN on 200 measured infrared and Raman lines of 41 crystals, half of the frequencies were within 1.6% and nine in ten within 7%, soft ones worst, but no intensity was compared with a measurement; none of those tests was on a magnet."}, "notes": ["In our tests HSE06's electronic permittivity was 5% below the measured one in MnO, and 7 to 25% below PBEsol+U's in four oxides.", "By symmetry, the optical modes are 3B1 + 9B2, seen in Raman spectra alone; 8A1 + 14E, seen in both Raman and infrared spectra; and 3A2, seen in neither.", "Only a few kinds of bond are examined in naming a mode's motion, so it may also stretch others.", "The magnetic order has less symmetry than the atoms, and the modes are averaged over its domains, so any splitting that it causes is left out.", "The lines are at their harmonic, transverse frequencies. Stability away from Γ wasn't calculated. Intensities are areas, averaged over directions and for a mole of the formula as it's written. A relative one has the largest as 100, and is null where symmetry forbids the line. Brackets give the direction of the field that is absorbed. Only the main shares of the kinetic energy are given.", "The values leave out spin–orbit coupling.", "The remaining notes are on the crystal's structure and ground state.", "In our tests on oxides, the gap in r²SCAN with a U missed measured ones by 0.5 eV on average, and was about as often too wide as too narrow.", "r²SCAN+U can choose the wrong magnetic order, or give one to a crystal that really has none."], "values": {"infrared_active_lines": 22, "strongest_line_cm-1": 496, "its_intensity_km_per_mol": 2510, "total_intensity_km_per_mol": 7626, "highest_polar_longitudinal_frequency_cm-1": 800, "lines": [{"frequency_cm-1": 123, "symmetry": "E (⊥ c)", "relative_intensity": 0, "raman_active": true, "kinetic_energy": "Sn 74%, As 16%"}, {"frequency_cm-1": 124, "symmetry": "B1", "relative_intensity": null, "raman_active": true, "kinetic_energy": "O 100%"}, {"frequency_cm-1": 176, "symmetry": "E (⊥ c)", "relative_intensity": 0, "raman_active": true, "kinetic_energy": "Cr 33%, As 33%, O 26%"}, {"frequency_cm-1": 193, "symmetry": "B2", "relative_intensity": null, "raman_active": true, "kinetic_energy": "Sn 65%, As 16%"}, {"frequency_cm-1": 202, "symmetry": "A2", "relative_intensity": null, "raman_active": false, "kinetic_energy": "O 100%"}, {"frequency_cm-1": 223, "symmetry": "E (⊥ c)", "relative_intensity": 10, "raman_active": true, "kinetic_energy": "Sn 49%, O 31%"}, {"frequency_cm-1": 287, "symmetry": "A2", "relative_intensity": null, "raman_active": false, "kinetic_energy": "O 100%"}, {"frequency_cm-1": 294, "symmetry": "E (⊥ c)", "relative_intensity": 0, "raman_active": true, "kinetic_energy": "O 71%, Cr 19%"}, {"frequency_cm-1": 294, "symmetry": "B2", "relative_intensity": null, "raman_active": true, "kinetic_energy": "As 49%, Sn 22%, O 21%"}, {"frequency_cm-1": 304, "symmetry": "E (⊥ c)", "relative_intensity": 2, "raman_active": true, "kinetic_energy": "O 64%, Cr 22%"}, {"frequency_cm-1": 319, "symmetry": "A1 (∥ c)", "relative_intensity": 2, "raman_active": true, "kinetic_energy": "Sn 61%, Cr 17%"}, {"frequency_cm-1": 323, "symmetry": "E (⊥ c)", "relative_intensity": 46, "raman_active": true, "kinetic_energy": "As 56%, O 41%"}, {"frequency_cm-1": 329, "symmetry": "E (⊥ c)", "relative_intensity": 12, "raman_active": true, "kinetic_energy": "O 50%, Cr 46%"}, {"frequency_cm-1": 330, "symmetry": "B2", "relative_intensity": null, "raman_active": true, "kinetic_energy": "Cr 61%, O 24%"}, {"frequency_cm-1": 344, "symmetry": "B1", "relative_intensity": null, "raman_active": true, "kinetic_energy": "O 100%"}, {"frequency_cm-1": 362, "symmetry": "E (⊥ c)", "relative_intensity": 17, "raman_active": true, "kinetic_energy": "As 40%, Cr 35%"}, {"frequency_cm-1": 394, "symmetry": "A1 (∥ c)", "relative_intensity": 0, "raman_active": true, "kinetic_energy": "Cr 50%, As 49%"}, {"frequency_cm-1": 417, "symmetry": "B1", "relative_intensity": null, "raman_active": true, "kinetic_energy": "O 100%"}, {"frequency_cm-1": 431, "symmetry": "A2", "relative_intensity": null, "raman_active": false, "kinetic_energy": "O 100%"}, {"frequency_cm-1": 496, "symmetry": "A1 (∥ c)", "relative_intensity": 100, "raman_active": true, "kinetic_energy": "O 67%, Cr 18%", "motion": "stretches As–O"}, {"frequency_cm-1": 503, "symmetry": "E (⊥ c)", "relative_intensity": 0, "raman_active": true, "kinetic_energy": "O 98%"}, {"frequency_cm-1": 532, "symmetry": "E (⊥ c)", "relative_intensity": 5, "raman_active": true, "kinetic_energy": "O 92%", "motion": "stretches As–O"}, {"frequency_cm-1": 559, "symmetry": "E (⊥ c)", "relative_intensity": 30, "raman_active": true, "kinetic_energy": "O 95%"}, {"frequency_cm-1": 560, "symmetry": "B2", "relative_intensity": null, "raman_active": true, "kinetic_energy": "O 97%"}, {"frequency_cm-1": 584, "symmetry": "E (⊥ c)", "relative_intensity": 0, "raman_active": true, "kinetic_energy": "O 98%"}, {"frequency_cm-1": 587, "symmetry": "A1 (∥ c)", "relative_intensity": 2, "raman_active": true, "kinetic_energy": "O 99%", "motion": "stretches As–O"}, {"frequency_cm-1": 606, "symmetry": "A1 (∥ c)", "relative_intensity": 1, "raman_active": true, "kinetic_energy": "O 99%"}, {"frequency_cm-1": 614, "symmetry": "E (⊥ c)", "relative_intensity": 0, "raman_active": true, "kinetic_energy": "O 96%", "motion": "stretches As–O"}, {"frequency_cm-1": 631, "symmetry": "B2", "relative_intensity": null, "raman_active": true, "kinetic_energy": "O 91%", "motion": "stretches As–O"}, {"frequency_cm-1": 648, "symmetry": "E (⊥ c)", "relative_intensity": 73, "raman_active": true, "kinetic_energy": "O 90%"}, {"frequency_cm-1": 663, "symmetry": "A1 (∥ c)", "relative_intensity": 0, "raman_active": true, "kinetic_energy": "O 100%"}, {"frequency_cm-1": 687, "symmetry": "B2", "relative_intensity": null, "raman_active": true, "kinetic_energy": "O 81%"}, {"frequency_cm-1": 704, "symmetry": "B2", "relative_intensity": null, "raman_active": true, "kinetic_energy": "O 82%"}, {"frequency_cm-1": 754, "symmetry": "B2", "relative_intensity": null, "raman_active": true, "kinetic_energy": "O 97%", "motion": "stretches As–O"}, {"frequency_cm-1": 772, "symmetry": "A1 (∥ c)", "relative_intensity": 0, "raman_active": true, "kinetic_energy": "O 99%"}, {"frequency_cm-1": 795, "symmetry": "A1 (∥ c)", "relative_intensity": 0, "raman_active": true, "kinetic_energy": "O 100%"}, {"frequency_cm-1": 815, "symmetry": "B2", "relative_intensity": null, "raman_active": true, "kinetic_energy": "O 100%"}]}, "structure": {"cell": {"a": 4.548, "c": 8.997}, "sites": [["Cr", "2a", 0, 0, 0], ["Sn", "2a", 0, 0, 0.3315], ["As", "2a", 0, 0, 0.6657], ["O", "4c", 0.1824, 0.1824, 0.8229], ["O", "4c", 0.1912, 0.1912, 0.5134], ["O", "4c", 0.2111, 0.2111, 0.1623]], "relaxed_in": "r²SCAN+U (U = 1 eV on Cr)", "starting_structure": "a calculated one from the Alexandria database"}, "ground_state": {"method": "r²SCAN+U", "program": "dft", "energy_above_hull_meV_per_atom": 28, "magnetic_order": "antiferromagnetic"}, "notes_on_the_results": {"notes": ["The Born charges, as means over directions and each element's atoms, are 3.34 for Cr, 4.35 for Sn, 5.04 for As and −2.12 for O. A line's dipole needn't follow from the mean Born charges, since their principal values run from 2.57 to 3.74 for Cr and from −3.15 to −1.17 for O."]}, "run_times": {"this_property": ["r²SCAN+U finite-difference Γ-point phonons with their ground state (36 atoms, 54 k-points, spin-polarised): 36 min on 16 vCPUs (Intel Xeon).", "r²SCAN+U single point with Berry-phase polarisation, 55 runs (36 atoms, 112 k-points, spin-polarised): 64 s to 3.4 min each on 16 vCPUs, summing to 2.0 h.", "HSE06 single point (36 atoms, 12 k-points, spin-polarised): 1.7 min on 16 vCPUs (Intel Xeon).", "HSE06 DFPT permittivity and Born charges with their ground state (36 atoms, 12 k-points, further k-points of its own for the field's response, spin-polarised): 12 min on 32 vCPUs (Intel Xeon).", "Together these used 48 vCPU-hours."]}}